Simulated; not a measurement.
{"formula": "C13H13ClFNO6", "space_group": "P2_1", "property": "relaxed structure and formation energy", "method": {"name": "r²SCAN+rVV10", "program": "dft", "known_error": "On molecular and organic crystals with hydrogen in our tests, none with a Hubbard U, it put 14 formation energies 0.1 eV per atom below their measured enthalpies, and made volumes 5% too small, on average. Its competing phases and elements may have used any of our builds. Put on one zero, their energies agreed within 0.13 meV per atom in nine of ten, but about one magnetic run in fifty ended in another state."}, "notes": ["The hull is built from a list of measured and predicted phases of these elements, in the same method. Most of those were relaxed by a learned potential and then loosely by DFT, which in a few left the potential's cell as it was.", "The formation energy leaves out zero-point energy, which matters with so much hydrogen.", "The cohesive energy is relative to free atoms, and not to free molecules.", "An organic compound can lie far above the hull and still keep, since its bonds change only over high barriers.", "The groups are judged by their atoms' distances, and leave out bonds to metals.", "A label such as C1 counts that element's sites, in the structure's order.", "The formation energy is relative to graphite, H₂ molecules, O₂ molecules, N₂ molecules, Cl₂ molecules and F₂ molecules.", "Our list of phases has no other structure of this formula, so none was compared.", "In a crystal of molecules, the gap in r²SCAN+rVV10 was typically 35 to 45% narrower than by G₀W₀ in our tests."], "values": {"formation_energy_eV_per_atom": -0.354, "energy_above_hull_meV_per_atom": 355, "cohesive_energy_eV_per_atom": 4.77, "band_gap_eV": 2.95, "gap_is_direct": true, "least_direct_gap_eV": 2.95, "density_g_per_cm3": 1.61, "volume_Å3_per_atom": 9.81, "magnetic_order": "none", "covalent_groups_of_non_metals_per_formula_unit": {"C13H13ClFNO6": 1}, "dimensions_of_bonding": 0, "is_polar": true, "nearest_neighbours_Å": {"C–H": 1.08, "C–O": 1.21, "O–N": 1.22, "C–F": 1.38, "C–C": 1.39, "C–Cl": 1.74}, "neighbours": {"C1, C2, C4 and C6": "1 H at 1.08 Å and 2 C at 1.39 to 1.40 Å (C–C–C 120 to 121°)", "C3 and C9": "3 H at 1.08 to 1.09 Å and 1 O at 1.45 Å", "C5": "2 C at 1.39 and 1.40 Å (122° apart) and 1 Cl at 1.74 Å", "C7 and C12": "2 O at 1.21 to 1.32 Å (126 to 127° apart) and 1 C at 1.53 to 1.54 Å", "C8": "3 C (2 at 1.40 and 1 at 1.51 Å)", "C10": "1 F at 1.38 Å and 3 C (1 at 1.53 and 2 at 1.54 Å)", "C11": "2 H at 1.09 Å (111° apart), 1 N at 1.50 Å and 1 C at 1.53 Å (N–C–C 111°)", "C13": "1 H at 1.09 Å and 3 C (1 at 1.51, 1 at 1.53 and 1 at 1.54 Å)", "H1, H2, H3, H4, H5, H6, H7, H8, H9, H10, H11, H12 and H13": "1 C at 1.08 to 1.09 Å", "O1 and O4": "1 N at 1.22 Å", "O2 and O6": "2 C at 1.32 to 1.45 Å (115 to 117° apart)", "O3 and O5": "1 C at 1.21 Å", "N": "2 O at 1.22 Å (125° apart) and 1 C at 1.50 Å", "Cl": "1 C at 1.74 Å", "F": "1 C at 1.38 Å"}, "lowest_mixture_of_other_formulas": [{"formula": "C", "share_of_atoms": 0.343}, {"formula": "H2O", "space_group": "R-3", "share_of_atoms": 0.257, "formation_energy_eV_per_atom": -1.067, "structure_is_from": "the Materials Project"}, {"formula": "NH4Cl", "space_group": "P-43m", "share_of_atoms": 0.171, "formation_energy_eV_per_atom": -0.706, "structure_is_from": "the Materials Project"}, {"formula": "(H3O)F", "space_group": "Pnma", "share_of_atoms": 0.143, "formation_energy_eV_per_atom": -1.363, "structure_is_from": "the Materials Project"}, {"formula": "CO2", "space_group": "Pa-3", "share_of_atoms": 0.086, "formation_energy_eV_per_atom": -1.384, "structure_is_from": "the Materials Project"}], "energy_above_that_mixture_meV_per_atom": 355}, "structure": {"cell": {"a": 9.027, "b": 7.311, "c": 11.208, "beta": 111.8}, "sites": [["C", "2a", 0.0182, 0.0036, 0.4997], ["C", "2a", 0.0353, 0.4777, 0.6322], ["C", "2a", 0.0308, 0.3128, 0.0973], ["C", "2a", 0.0896, 0.5, 0.4385], ["C", "2a", 0.1971, 0.4516, 0.7016], ["C", "2a", 0.2511, 0.4754, 0.5089], ["C", "2a", 0.2661, 0.1399, 0.1753], ["C", "2a", 0.3092, 0.4535, 0.6424], ["C", "2a", 0.3521, 0.9142, 0.8637], ["C", "2a", 0.4297, 0.1228, 0.2849], ["C", "2a", 0.4382, 0.7818, 0.3279], ["C", "2a", 0.4674, 0.7838, 0.7264], ["C", "2a", 0.4865, 0.4405, 0.7189], ["H", "2a", 0.0069, 0.943, 0.8775], ["H", "2a", 0.0539, 0.704, 0.908], ["H", "2a", 0.0476, 0.9747, 0.3187], ["H", "2a", 0.0472, 0.3233, 0.0062], ["H", "2a", 0.0491, 0.5192, 0.3356], ["H", "2a", 0.1444, 0.0239, 0.5532], ["H", "2a", 0.2379, 0.917, 0.7831], ["H", "2a", 0.3348, 0.4731, 0.4602], ["H", "2a", 0.3371, 0.8702, 0.9509], ["H", "2a", 0.4096, 0.0476, 0.8769], ["H", "2a", 0.4001, 0.8195, 0.406], ["H", "2a", 0.4792, 0.1672, 0.6446], ["H", "2a", 0.5046, 0.4165, 0.8194], ["O", "2a", 0.1633, 0.7337, 0.2265], ["O", "2a", 0.1826, 0.2731, 0.1996], ["O", "2a", 0.2263, 0.0482, 0.079], ["O", "2a", 0.3172, 0.6293, 0.1333], ["O", "2a", 0.4075, 0.8931, 0.6415], ["O", "2a", 0.4548, 0.7789, 0.8399], ["N", "2a", 0.2943, 0.7097, 0.2206], ["Cl", "2a", 0.256, 0.4147, 0.8665], ["F", "2a", 0.4101, 0.1415, 0.4007]], "relaxed_in": "r²SCAN+rVV10", "before_relaxation": {"source": "a measured one from the Crystallography Open Database", "space_group": "P2_1", "cell": {"a": 9.213, "b": 7.555, "c": 11.378, "beta": 112.45}, "sites": [["C", "2a", 0.0164, 0, 0.4983], ["C", "2a", 0.0363, 0.4715, 0.6304], ["C", "2a", 0.0382, 0.3006, 0.0959], ["C", "2a", 0.0892, 0.5053, 0.4422], ["C", "2a", 0.1963, 0.4502, 0.7008], ["C", "2a", 0.2488, 0.4853, 0.5124], ["C", "2a", 0.2723, 0.1365, 0.173], ["C", "2a", 0.3063, 0.4606, 0.644], ["C", "2a", 0.3559, 0.9146, 0.8591], ["C", "2a", 0.4339, 0.1221, 0.2829], ["C", "2a", 0.4501, 0.7897, 0.326], ["C", "2a", 0.4676, 0.782, 0.7252], ["C", "2a", 0.4814, 0.447, 0.7208], ["H", "2a", 0.0052, 0.9082, 0.8842], ["H", "2a", 0.0329, 0.7028, 0.9113], ["H", "2a", 0.0354, 0.9664, 0.3291], ["H", "2a", 0.0518, 0.3155, 0.0161], ["H", "2a", 0.0527, 0.5224, 0.3538], ["H", "2a", 0.1243, 0.0159, 0.546], ["H", "2a", 0.2526, 0.9135, 0.7912], ["H", "2a", 0.3194, 0.4885, 0.4707], ["H", "2a", 0.346, 0.8923, 0.9397], ["H", "2a", 0.4044, 0.0293, 0.8619], ["H", "2a", 0.4243, 0.8271, 0.3982], ["H", "2a", 0.471, 0.1956, 0.6445], ["H", "2a", 0.4966, 0.4238, 0.8104], ["O", "2a", 0.1808, 0.7386, 0.2344], ["O", "2a", 0.1895, 0.2636, 0.1967], ["O", "2a", 0.2342, 0.0492, 0.0789], ["O", "2a", 0.32, 0.6448, 0.1337], ["O", "2a", 0.4145, 0.8891, 0.6429], ["O", "2a", 0.4526, 0.7783, 0.8362], ["N", "2a", 0.3059, 0.719, 0.2234], ["Cl", "2a", 0.2552, 0.4096, 0.8628], ["F", "2a", 0.4129, 0.1362, 0.3964]]}}, "measured": ["Measured at 225 K: a = 9.213 Å, b = 7.555 Å, c = 11.378 Å and β = 112.45° (Li et al., Chemical communications (Cambridge, England), 2009; COD 7104336). The relaxed volume is 6.2% smaller. In the measured cell, the relaxed fractional coordinates put every atom but H within 0.16 Å of its measured place, and every H within 0.28 Å. A measured place of H is often rough, above all where it was found with X-rays, which hardly see H and put it too near the atom that it is bonded to."], "notes_on_the_results": {"notes": ["DFT reaches this structure both by itself and after a learned potential has taken the relaxation's first steps. No distortion of lower symmetry was looked for, except any that an order of spins or orbitals brings, so the crystal may be unstable against one.", "Its volume ends 6% smaller than in the measured structure from which it began. The calculation leaves out thermal and zero-point expansion.", "The strongest bonds, judged by their lengths, form separate C₁₃H₁₃O₆NClF groups, and the shortest contact between those is H–O at 2.10 Å. Between atoms other than H it is C–O at 2.97 Å.", "No moments survive from a start with parallel spins.", "The band gap is direct, at Γ. The valence bands are as high at the zone-boundary point k = (0.5, 0, −0.5), to within 0.01 eV. Here k is in the reciprocal axes of the conventional cell."]}, "run_times": {"relaxation_and_ground_state": ["The learned potential PET-MAD, first guess at the structure, which DFT may not use (70 atoms): 39 s on 4 vCPUs (Intel Xeon).", "r²SCAN+rVV10 single point, 2 runs (70 atoms, 18 k-points, spin-polarised): 20 to 33 s each on 16 vCPUs.", "r²SCAN+rVV10 relaxation, 4 runs (70 atoms): from 25 s (64 k-points, 2 steps) to 58 s (18 k-points, 15 steps) on 16 vCPUs, summing to 2.6 min.", "r²SCAN+rVV10 single point with band energies, 2 runs (70 atoms, 18 k-points): 15 s (bands at 18 k-points) and 45 s (bands at 59 k-points) on 16 vCPUs.", "Together these used 75 vCPU-minutes."]}}